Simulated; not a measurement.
{"formula": "C8H10ClN3O", "space_group": "P-1", "property": "Bader charges", "method": {"name": "r²SCAN+rVV10, with Bader's analysis of the density", "program": "our DFT code", "known_error": "In our tests on over 100 crystals, our DFT code's and VASP's mean charges of an element differed by 0.01 e in the median, and by about 0.3 e at most, in perchlorates, where our DFT code's match a calculation with all the electrons."}, "notes": ["Sites are numbered by element in the order of the structure's list, and are given only where an element's atoms differ by 0.05 e or more.", "A Bader charge is not an oxidation state: in a salt it's usually smaller, and in an alloy it also counts how the atoms share the space.", "Our own script averages the atoms' charges, and gives any maximum of the density on a bond between two like atoms of a non-metal or metalloid to those atoms.", "The remaining notes are on the crystal's structure and ground state.", "In a crystal of molecules, the gap in r²SCAN+rVV10 was typically 35 to 45% narrower than by G₀W₀ in our tests."], "caution": "The crystal's structure or ground state is in some doubt; see the notes after the results.", "structure": {"cell": {"a": 7.018, "b": 8.367, "c": 8.596, "alpha": 114.5, "beta": 99.88, "gamma": 90.13}, "sites": [["C", "2i", 0.0016, 0.3319, 0.0912], ["C", "2i", 0.0212, 0.4873, 0.2425], ["C", "2i", 0.1197, 0.4783, 0.6558], ["C", "2i", 0.1244, 0.1334, 0.8154], ["C", "2i", 0.1369, 0.2855, 0.9728], ["C", "2i", 0.2784, 0.6004, 0.7017], ["C", "2i", 0.2844, 0.1549, 0.7517], ["C", "2i", 0.2926, 0.7526, 0.8515], ["H", "2i", 0.0137, 0.0249, 0.7546], ["H", "2i", 0.1082, 0.3556, 0.5399], ["H", "2i", 0.1456, 0.5805, 0.2773], ["H", "2i", 0.1803, 0.8962, 0.0647], ["H", "2i", 0.3367, 0.8958, 0.3611], ["H", "2i", 0.3339, 0.0733, 0.6346], ["H", "2i", 0.3908, 0.5783, 0.6251], ["H", "2i", 0.4115, 0.8533, 0.8972], ["H", "2i", 0.4485, 0.8151, 0.4814], ["H", "2i", 0.5046, 0.3658, 0.8565], ["O", "2i", 0.3497, 0.7873, 0.3771], ["N", "2i", 0.1558, 0.7817, 0.9501], ["N", "2i", 0.2953, 0.3931, 0.0033], ["N", "2i", 0.3811, 0.3096, 0.8673], ["Cl", "2i", 0.3159, 0.1232, 0.2916]], "relaxed_in": "r²SCAN+rVV10", "starting_structure": "a measured one from the Crystallography Open Database"}, "values": {"mean_charges_e": {"C": 0.24, "H": 0.3, "O": -1.23, "N": -0.96, "Cl": -0.77}, "charges_of_unlike_sites_e": {"C1": 0.49, "C2": 0.02, "C3": -0.02, "C4": -0.04, "C5": 0.52, "C6": 0.03, "C7": 0.42, "C8": 0.47, "H1": 0.12, "H2": 0.11, "H3": 0.19, "H4": 0.5, "H5": 0.59, "H6": 0.13, "H7": 0.11, "H8": 0.14, "H9": 0.59, "H10": 0.52, "N1": -1.36, "N2": -0.68, "N3": -0.85}, "mean_basin_volumes_Å3": {"C": 10.3, "H": 4.5, "O": 19.8, "N": 13.2, "Cl": 34.1}}, "ground_state": {"method": "r²SCAN+rVV10", "program": "our DFT code", "energy_above_hull_meV_per_atom": 214, "magnetic_order": "none"}, "notes_on_the_results": {"notes": ["The basins leave out 2% of the cell, where the density is under 0.001 electrons per bohr³.", "The remaining notes are on the crystal's structure and ground state.", "The crystal's relaxation moved far from the starting structure."]}, "run_times": {"this_property": ["Our DFT code, r²SCAN+rVV10 single point with Bader charges (46 atoms, 96 k-points): 27 s on 16 vCPUs (AMD EPYC)."]}}